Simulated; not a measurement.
{"formula": "AgMgGaF6", "space_group": "P-31c", "property": "point defect", "of": {"defect": "Pr on Ag's site"}, "method": {"name": "DD-RSH-CAM supercell at one k-point, with the atoms held where r²SCAN left them after a search in PBEsol, and corrected for its size, with the 4f electrons of Pr held in the core, as many as Pr³⁺ has", "program": "VASP 6.6.1, with our DFT code for the band gap and the permittivities, and pydefect 0.10.1 for the correction", "known_error": "This sort of defect wasn't checked systematically, but donors' levels deeper than 0.1 eV were 0.4 eV from measured ones on average, and anion vacancies' 0.2 eV; any level at which the 4f shell of Pr gains or loses an electron is missing, and so is any charge that needs one."}, "notes": ["Charges from +2 to 0 were calculated, in a supercell of 72 atoms whose images lie 10.3 Å apart. There, at one mean-value k-point, away from Γ, VASP relaxed ten defect structures with PBEsol, and then, with r²SCAN, the best at each charge that the defect held. A relaxation stops, often at its first step in the second functional, once it is predicted to gain under 4 meV more in the first or 8 meV in the second, and that gain is counted. One that runs out of steps may have up to 50 meV left. The size correction (after Kumagai and Oba) uses a static permittivity of 5.6.", "The 4f electrons of Pr are held in the core, so any band edge, level or trapping that they would bring is left out.", "Only the nearest neighbours are listed, so longer bonds may be left out.", "In our tests on seven alkali halides, DD-RSH-CAM's gap was within 0.45 eV of the measured one in five, and 0.8 and 1.3 eV too wide in the two fluorides. So this gap may be too wide, and levels may lie nearer one edge or both than is given.", "The remaining notes are on the crystal's structure and ground state.", "r²SCAN puts Cu's and Ag's filled d levels too high, so such a compound's gap is typically 1 to 2 eV too narrow, and can close."], "caution": "Some of these results are doubtful; see the notes after them.", "structure": {"cell": {"a": 5.202, "c": 10.284}, "sites": [["Ag", "2b", 0, 0, 0], ["Mg", "2c", "1/3", "2/3", 0.25], ["Ga", "2d", "2/3", "1/3", 0.25], ["F", "12i", 0.0132, 0.3806, 0.6482]], "relaxed_in": "r²SCAN", "starting_structure": "a calculated one from the Alexandria database"}, "values": {"host_band_gap_eV": 8.63, "stable_charges": [2, 1, 0], "further_charges_may_be_stable": true, "transition_levels": [{"charges": "+2/+1", "above_valence_band_eV": 6.99, "below_conduction_band_eV": 1.64}, {"charges": "+1/0", "above_valence_band_eV": null, "below_conduction_band_eV": null}]}, "ground_state": {"method": "r²SCAN", "program": "our DFT code", "energy_above_hull_meV_per_atom": 28, "magnetic_order": "none"}, "notes_on_the_results": {"notes": ["VASP then ran DD-RSH-CAM on two of the defect's structures and on the perfect cell, with the atoms held. Those are the states that were stable in r²SCAN or might become so, and the hybrid hasn't tested any other charge. The valence-band top is the perfect cell's highest level, moved by r²SCAN's step from its k-point to the true top, and the gap of 8.6 eV is DD-RSH-CAM's by our DFT code. DD-RSH-CAM's share of exact exchange falls from 100% at short range to 46% at long range, which is the inverse of the crystal's electronic permittivity, and is half way between at 0.3 Å.", "As the Fermi level rises through the gap, the defect's charge goes from +2 to +1, then 0. (+2/+1) lies 6.99 eV above the valence-band top and 1.64 eV below the conduction-band bottom. (+1/0) isn't settled: at a charge of 0, a further electron may well be held like the one before it, but this method can't show by how much. It isn't known whether the defect can turn negative.", "Counting from the valence-band top, the study from r²SCAN's energies, in HSE06's gap of 4.6 eV, has (+2/+1) at 2.97 eV; (+1/0) not settled. That puts (+2/+1) 1.59 eV below HSE06's conduction-band bottom. That study's energy at a charge of +1 isn't plain r²SCAN's, whose self-interaction tends to spread a carrier. The trapped electron's energy is taken from its orbital, as calculated in the same structure without that carrier. Not all of that study's levels are settled.", "At a charge of +2, it has 6 F at 2.36 Å, where Ag had 6 F at 2.47 Å. At a charge of +1, with one unpaired electron and 60% of the atoms' spin on one Ga, it has 7 F at 2.26 to 2.48 Å, where Ag had 6 F at 2.47 Å, and lies 0.3 Å off the site, and one F atom has moved 1.0 Å towards the defect's site.", "At a charge of +1, DD-RSH-CAM leaves a force of 1.4 eV/Å, net of any in the perfect cell, on an atom, so that state might gain up to some tenths of an eV by relaxing. With self-interaction taken out, the study in r²SCAN traps an electron 1.59 eV from the conduction-band bottom, at a charge of +1. Methods can differ by half an eV or more on such a carrier, even on one structure."]}, "run_times": {"this_property": ["Our DFT code, r²SCAN DFPT permittivity and Born charges with their ground state (18 atoms, 75 k-points, further k-points of its own for the field's response): 21 s on 16 vCPUs (AMD EPYC).", "Our DFT code, RPA@r²SCAN dielectric matrix at one q-point with its ground state (18 atoms, 4 k-points, 1,006 empty bands, 150 eV screening cutoff): 30 s on 16 vCPUs (Intel Xeon).", "Our DFT code, DD-RSH-CAM single point (18 atoms, 48 k-points): 64 s on 16 vCPUs (Intel Xeon).", "Our DFT code, DD-RSH-CAM's screened stand-in single point with band energies (18 atoms, 48 k-points, bands at 2 k-points): 41 s on 16 vCPUs (AMD EPYC).", "Our DFT code, r²SCAN single point, 2 runs (18 atoms): 8 s (48 k-points) and 14 s (196 k-points) on 4 vCPUs (AMD EPYC).", "Our DFT code, HSE06 single point with band energies (18 atoms, 48 k-points, bands at 2 k-points): 78 s on 16 vCPUs (Intel Xeon).", "Our DFT code, r²SCAN single point with band energies (18 atoms, 108 k-points, bands at 4 k-points): 12 s on 4 vCPUs (AMD EPYC).", "Our DFT code, r²SCAN DFPT Γ-point phonons, permittivity and Born charges with their ground state (18 atoms, 75 k-points, further k-points of its own for the field's response): 42 s on 16 vCPUs (AMD EPYC).", "pydefect, finite-size charge corrections, 12 runs: 2 to 3 s each on 4 vCPUs, summing to 26 s.", "Its runs, timed or not, include those on the perfect crystal, and the semilocal search for the defect's structures."]}}